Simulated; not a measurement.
{"material": "CuAu(101) on IrO₂(100) (rutile structure)", "family": "metal films on metallic oxides", "design": {"metal": "CuAu(101)", "substrate": "IrO2(100)"}, "interface": "CuAu(101) on IrO₂(100) (rutile structure)", "metal_structure": "L1₀", "model": "A clean film on a clean face, at 0 K. It is strained to a common cell with at least six of its atoms to a layer, and never to a smaller one or a multiple of that, even where the two lattices match, so it usually meets the face at many different sites. The work of adhesion is the work to part them, or twice the metal's surface energy if that is less. The contact angle follows from it by the Young–Dupré equation.", "method": "r²SCAN+rVV10 with PAW at 450 eV, in the DFT code. The learned potential PET-MAD searched for the face's reconstruction and the film's placing, and DFT relaxed the lowest that it found, with the ceramic's lower half held and the film's outer layers rigid. There is no dipole correction. Each material's crystal and surface energy, and an insulator's band edges, were calculated once beforehand, and aren't among this design's timed runs.", "check_against_measurements": {"summary": "No measurement of wetting was found for these crystals, so the values are unchecked. On insulating oxides and halides, the same method's changes were 0.73 J/m² off, against 0.84 for predicting none.", "properties": {}}, "known_limit": "The work to part is the strained film's, while the metal's surface energy is the unstrained one. The contact angle, the cap on the work of adhesion and any interface energy therefore mix the two, and may be biased where the strain changes the film's area by over 5%, as it does in this cell. The size of that bias wasn't calculated. There is no Hubbard U, and no spin unless the metal is a magnet, so the oxide's metal ions at the cut face may be poorly described.", "warnings": ["The film is perfectly ordered, and none of its elements is let gather at a face. Its contact angle is only formal."], "work_of_adhesion_J_per_m2": 2.17, "work_to_part_J_per_m2": 2.17, "work_to_part_before_sides_relax_J_per_m2": 2.59, "work_to_part_by_PET_MAD_J_per_m2": 1.32, "contact_angle_degrees": 57, "metal_surface_energy_J_per_m2": 1.41, "ceramic_surface_energy_mean_of_both_faces_J_per_m2": 2.69, "first_layer_above_highest_ceramic_atom_angstrom": 1.69, "first_layer_to_nearest_ceramic_atom": {"Au–O": {"least_angstrom": 2.59, "mean_angstrom": 2.83}, "Au–Ir": {"least_angstrom": 2.71, "mean_angstrom": 2.82}, "Cu–O": {"least_angstrom": 1.9, "mean_angstrom": 2.03}, "Cu–Ir": {"least_angstrom": 2.69, "mean_angstrom": 2.85}}, "in_the_top_angstrom_of_a_cell_of_the_bare_face": "1 O and 1 Ir", "area_angstrom2": 84.8, "film_principal_strains": [-0.0139, -0.0483], "angle_as_laid_between_film_shortest_in_plane_bond_and_face_shortest_repeat_degrees": 58.8, "k_mesh": [6, 2, 1], "crystals": ["IrO₂ is indexed in P42/mnm, with a = 4.473 Å, c = 3.159 Å, as DFT relaxed it. It started from the Crystallography Open Database's entry 2101854, which PET-MAD relaxed first.", "CuAu is indexed in P4/mmm, with a = 2.845 Å, c = 3.533 Å, as DFT relaxed it. It started from the Crystallography Open Database's entry 9004223, which PET-MAD relaxed first."], "structure_relaxed_by_PET_MAD": {"cell_angstrom": [[-4.473, 0.0, 0.0], [0.0, -18.955, 0.0], [0.0, 0.0, 28.006]], "elements": ["O", "O", "O", "O", "O", "O", "Ir", "Ir", "Ir", "Ir", "Ir", "Ir", "O", "O", "O", "O", "O", "O", "O", "O", "O", "O", "O", "O", "Ir", "Ir", "Ir", "Ir", "Ir", "Ir", "O", "O", "O", "O", "O", "O", "O", "O", "O", "O", "O", "O", "Ir", "Ir", "Ir", "Ir", "Ir", "Ir", "O", "O", "O", "O", "O", "O", "O", "O", "O", "O", "O", "O", "Ir", "Ir", "Ir", "Ir", "Ir", "Ir", "O", "O", "O", "O", "O", "O", "Cu", "Cu", "Cu", "Cu", "Cu", "Cu", "Cu", "Au", "Au", "Au", "Au", "Au", "Au", "Au", "Cu", "Cu", "Cu", "Cu", "Cu", "Cu", "Cu", "Au", "Au", "Au", "Au", "Au", "Au", "Au", "Cu", "Cu", "Cu", "Cu", "Cu", "Cu", "Cu", "Au", "Au", "Au", "Au", "Au", "Au", "Au", "Cu", "Cu", "Cu", "Cu", "Cu", "Cu", "Cu", "Au", "Au", "Au", "Au", "Au", "Au", "Au"], "positions_angstrom": [[-2.95, -15.798, 5.5], [-2.95, -12.639, 5.5], [-2.95, -9.48, 5.5], [-2.95, -6.321, 5.5], [-2.95, -3.162, 5.5], [-2.95, -0.003, 5.5], [-2.269, -14.219, 6.424], [-2.269, -11.06, 6.424], [-2.269, -7.901, 6.424], [-2.269, -4.742, 6.424], [-2.269, -1.583, 6.424], [-2.269, -17.378, 6.424], [-1.324, -15.798, 7.242], [-1.324, -12.639, 7.242], [-1.324, -9.48, 7.242], [-1.324, -6.321, 7.242], [-1.324, -3.162, 7.242], [-1.324, -0.002, 7.242], [-3.548, -14.217, 7.863], [-3.548, -11.058, 7.863], [-3.548, -7.899, 7.863], [-3.548, -4.739, 7.863], [-3.548, -1.58, 7.863], [-3.548, -17.376, 7.863], [-4.473, -15.796, 8.658], [-4.473, -12.637, 8.658], [-4.473, -9.478, 8.658], [-4.473, -6.319, 8.658], [-4.473, -3.16, 8.658], [-4.473, -0.0, 8.658], [-0.856, -14.216, 9.526], [-0.856, -11.057, 9.526], [-0.856, -7.898, 9.526], [-0.856, -4.739, 9.526], [-0.856, -1.58, 9.526], [-0.856, -17.375, 9.526], [-3.128, -15.8, 10.103], [-3.126, -12.639, 10.088], [-3.126, -9.478, 10.081], [-3.126, -6.317, 10.085], [-3.127, -3.154, 10.099], [-3.127, 0.001, 10.109], [-2.222, -14.211, 10.94], [-2.222, -11.053, 10.922], [-2.223, -7.897, 10.92], [-2.222, -4.74, 10.933], [-2.222, -1.577, 10.959], [-2.222, -17.374, 10.963], [-1.294, -15.785, 11.721], [-1.291, -12.625, 11.686], [-1.291, -9.475, 11.672], [-1.291, -6.325, 11.679], [-1.294, -3.168, 11.709], [-1.29, -0.0, 11.744], [-3.511, -14.19, 12.408], [-3.501, -11.043, 12.386], [-3.5, -7.905, 12.382], [-3.508, -4.762, 12.399], [-3.518, -1.593, 12.438], [-3.522, -17.367, 12.441], [0.014, -15.762, 13.209], [0.024, -12.602, 13.166], [0.029, -9.471, 13.148], [0.026, -6.344, 13.157], [0.017, -3.194, 13.195], [0.014, -0.004, 13.25], [-0.988, -14.144, 13.899], [-0.973, -11.021, 13.878], [-0.973, -7.915, 13.876], [-0.984, -4.8, 13.888], [-0.997, -1.637, 13.933], [-1.002, -17.334, 13.945], [-0.968, -8.035, 15.78], [-0.965, -10.811, 15.779], [-0.939, -13.571, 15.765], [-0.906, -16.281, 15.773], [-0.887, -18.876, 15.855], [-0.919, -21.495, 15.758], [-0.952, -24.224, 15.767], [-3.217, -9.426, 15.542], [-3.201, -12.204, 15.55], [-3.166, -14.927, 15.553], [-3.136, -17.576, 15.526], [-3.143, -20.186, 15.555], [-3.179, -22.853, 15.552], [-3.21, -25.594, 15.546], [-3.76, -8.055, 17.914], [-3.76, -10.771, 17.916], [-3.756, -13.486, 17.913], [-3.752, -16.194, 17.89], [-3.747, -18.884, 17.902], [-3.75, -21.585, 17.899], [-3.754, -24.296, 17.914], [-1.513, -9.414, 17.989], [-1.508, -12.132, 17.995], [-1.502, -14.837, 18.018], [-1.505, -17.534, 18.057], [-1.501, -20.244, 18.053], [-1.499, -22.941, 18.007], [-1.508, -25.65, 17.992], [-1.22, -8.055, 20.29], [-1.22, -10.763, 20.29], [-1.22, -13.471, 20.29], [-1.22, -16.178, 20.29], [-1.22, -18.886, 20.29], [-1.22, -21.594, 20.29], [-1.22, -24.302, 20.29], [-3.456, -9.409, 20.29], [-3.456, -12.117, 20.29], [-3.456, -14.824, 20.29], [-3.456, -17.532, 20.29], [-3.456, -20.24, 20.29], [-3.456, -22.948, 20.29], [-3.456, -25.656, 20.29], [-2.98, -8.055, 22.506], [-2.98, -10.763, 22.506], [-2.98, -13.471, 22.506], [-2.98, -16.178, 22.506], [-2.98, -18.886, 22.506], [-2.98, -21.594, 22.506], [-2.98, -24.302, 22.506], [-0.743, -9.409, 22.506], [-0.743, -12.117, 22.506], [-0.743, -14.824, 22.506], [-0.743, -17.532, 22.506], [-0.743, -20.24, 22.506], [-0.743, -22.948, 22.506], [-0.743, -25.656, 22.506]]}, "structure_relaxed_by_DFT": {"cell_angstrom": [[-4.473, 0.0, 0.0], [0.0, -18.955, 0.0], [0.0, 0.0, 28.006]], "elements": ["O", "O", "O", "O", "O", "O", "Ir", "Ir", "Ir", "Ir", "Ir", "Ir", "O", "O", "O", "O", "O", "O", "O", "O", "O", "O", "O", "O", "Ir", "Ir", "Ir", "Ir", "Ir", "Ir", "O", "O", "O", "O", "O", "O", "O", "O", "O", "O", "O", "O", "Ir", "Ir", "Ir", "Ir", "Ir", "Ir", "O", "O", "O", "O", "O", "O", "O", "O", "O", "O", "O", "O", "Ir", "Ir", "Ir", "Ir", "Ir", "Ir", "O", "O", "O", "O", "O", "O", "Cu", "Cu", "Cu", "Cu", "Cu", "Cu", "Cu", "Au", "Au", "Au", "Au", "Au", "Au", "Au", "Cu", "Cu", "Cu", "Cu", "Cu", "Cu", "Cu", "Au", "Au", "Au", "Au", "Au", "Au", "Au", "Cu", "Cu", "Cu", "Cu", "Cu", "Cu", "Cu", "Au", "Au", "Au", "Au", "Au", "Au", "Au", "Cu", "Cu", "Cu", "Cu", "Cu", "Cu", "Cu", "Au", "Au", "Au", "Au", "Au", "Au", "Au"], "positions_angstrom": [[-2.95, -15.798, 5.5], [-2.95, -12.639, 5.5], [-2.95, -9.48, 5.5], [-2.95, -6.321, 5.5], [-2.95, -3.162, 5.5], [-2.95, -0.003, 5.5], [-2.269, -14.219, 6.424], [-2.269, -11.06, 6.424], [-2.269, -7.901, 6.424], [-2.269, -4.742, 6.424], [-2.269, -1.583, 6.424], [-2.269, -17.378, 6.424], [-1.324, -15.798, 7.242], [-1.324, -12.639, 7.242], [-1.324, -9.48, 7.242], [-1.324, -6.321, 7.242], [-1.324, -3.162, 7.242], [-1.324, -0.002, 7.242], [-3.548, -14.217, 7.863], [-3.548, -11.058, 7.863], [-3.548, -7.899, 7.863], [-3.548, -4.739, 7.863], [-3.548, -1.58, 7.863], [-3.548, -17.376, 7.863], [-4.473, -15.796, 8.658], [-4.473, -12.637, 8.658], [-4.473, -9.478, 8.658], [-4.473, -6.319, 8.658], [-4.473, -3.16, 8.658], [-4.473, -0.0, 8.658], [-0.856, -14.216, 9.526], [-0.856, -11.057, 9.526], [-0.856, -7.898, 9.526], [-0.856, -4.739, 9.526], [-0.856, -1.58, 9.526], [-0.856, -17.375, 9.526], [-3.118, -15.798, 10.094], [-3.118, -12.636, 10.085], [-3.12, -9.475, 10.084], [-3.119, -6.315, 10.085], [-3.118, -3.153, 10.093], [-3.117, 0.002, 10.099], [-2.226, -14.212, 10.926], [-2.228, -11.053, 10.917], [-2.228, -7.896, 10.917], [-2.227, -4.737, 10.925], [-2.226, -1.575, 10.943], [-2.225, -17.374, 10.945], [-1.295, -15.789, 11.69], [-1.292, -12.626, 11.661], [-1.293, -9.473, 11.654], [-1.293, -6.321, 11.661], [-1.294, -3.161, 11.684], [-1.293, 0.004, 11.717], [-3.508, -14.19, 12.377], [-3.499, -11.041, 12.374], [-3.5, -7.898, 12.374], [-3.508, -4.752, 12.378], [-3.51, -1.58, 12.404], [-3.508, -17.363, 12.412], [0.028, -15.758, 13.17], [0.028, -12.608, 13.147], [0.031, -9.469, 13.138], [0.025, -6.329, 13.147], [0.025, -3.18, 13.168], [0.028, 0.004, 13.207], [-1.017, -14.166, 13.821], [-1.01, -11.031, 13.802], [-1.01, -7.906, 13.801], [-1.023, -4.765, 13.82], [-1.005, -1.614, 13.881], [-0.994, -17.329, 13.902], [-0.891, -8.046, 15.69], [-0.886, -10.811, 15.686], [-0.848, -13.583, 15.663], [-0.797, -16.298, 15.694], [-0.76, -18.897, 15.782], [-0.803, -21.5, 15.687], [-0.858, -24.232, 15.672], [-3.148, -9.43, 15.518], [-3.124, -12.202, 15.505], [-3.08, -14.931, 15.472], [-3.032, -17.592, 15.497], [-3.03, -20.214, 15.461], [-3.088, -22.879, 15.483], [-3.132, -25.612, 15.511], [-3.702, -8.058, 17.826], [-3.702, -10.775, 17.824], [-3.699, -13.486, 17.811], [-3.694, -16.187, 17.803], [-3.687, -18.896, 17.815], [-3.696, -21.595, 17.797], [-3.698, -24.299, 17.815], [-1.452, -9.417, 17.896], [-1.449, -12.135, 17.895], [-1.446, -14.839, 17.911], [-1.446, -17.537, 17.962], [-1.448, -20.247, 17.955], [-1.445, -22.945, 17.91], [-1.449, -25.652, 17.896], [-1.215, -8.056, 20.17], [-1.215, -10.764, 20.17], [-1.215, -13.472, 20.17], [-1.215, -16.18, 20.17], [-1.215, -18.887, 20.17], [-1.215, -21.595, 20.17], [-1.215, -24.303, 20.17], [-3.451, -9.41, 20.17], [-3.451, -12.118, 20.17], [-3.451, -14.826, 20.17], [-3.451, -17.533, 20.17], [-3.451, -20.241, 20.17], [-3.451, -22.949, 20.17], [-3.451, -25.657, 20.17], [-2.975, -8.056, 22.386], [-2.975, -10.764, 22.386], [-2.975, -13.472, 22.386], [-2.975, -16.18, 22.386], [-2.975, -18.887, 22.386], [-2.975, -21.595, 22.386], [-2.975, -24.303, 22.386], [-0.738, -9.41, 22.386], [-0.738, -12.118, 22.386], [-0.738, -14.826, 22.386], [-0.738, -17.533, 22.386], [-0.738, -20.241, 22.386], [-0.738, -22.949, 22.386], [-0.738, -25.657, 22.386]]}, "run_times": ["search of a film's placings with PET-MAD (128 atoms): 67 s on 16 vCPUs (AMD EPYC).", "r²SCAN+rVV10 relaxation of a slab, 5 runs (56 to 128 atoms): 60 to 428 s each on 16 vCPUs (AMD EPYC, Intel Xeon)."]}